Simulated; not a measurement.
{"material": "Al0.67Sc0.33N with Zn on 2.08% of the cation sites and Hf on 2.08% of the cation sites, stress-free", "wanted": "its permittivity, stiffness and piezoelectric constants", "series": ["Al0.67Sc0.33N with 1 X on cation sites and 1 Hf on cation sites, in a cell of 48 formula units, stress-free: the element X changes", "Al0.67Sc0.33N with 1 Zn on cation sites and 1 X on cation sites, in a cell of 48 formula units, stress-free: the element X changes", "Al0.67Sc0.33N with n Zn on cation sites and n Hf on cation sites, in a cell of 48 formula units, stress-free: the number n changes"], "method": "Plane-wave PAW DFT in our DFT code, at 0 K, in a neutral periodic cell of 48 formula units, Al30Sc16HfZnN48, with a smooth cutoff centred at 570 eV (510 in HSE06). Structures were searched with the learned potential PET-MAD, and relaxed on the forces of r²SCAN+rVV10. The cations are in one fixed quasi-random arrangement. The cell's a and c are relaxed, and it keeps its hexagonal shape. Values in r²SCAN, PBEsol, LDA and HSE06 are each relaxed again in that functional, on its own lattice. Gaps are between the last filled and the first empty level on four k-points that include Γ, after a search for lower electronic states. Optical permittivities and Born charges are by perturbation theory, on k-points that our DFT code refines. The ions' harmonic response, the stiffness and the Berry phases are by finite differences on the k-point (¼, ¼, ¼), and in HSE06 on those four points.", "definitions": "Permittivities are relative and at fixed strain, stiffnesses are at fixed field, and piezoelectric constants are the proper ones. All are those of one domain, with no part from moving walls, hopping defects or a change of phase. Axis 3 is c, from a cation to the anion that it bonds along c, and the tensors are averaged about it. d33f = e33/C33 and e31f = e31 − e33·C13/C33 are a clamped film's, kt² = e33²/(e33² + ε₀·ε33·C33), and the sound speed is the longitudinal one at open circuit. The effective polar frequency is that at which one vibration with all the Born charges' strength would give the ions' part of the permittivity. The shifts are means along axis 3, for a field or a strain along it, and linearity is tested only there. Coordinations are Hoppe's effective ones.", "known_errors": ["Mean errors of r²SCAN+rVV10 against measurements at room temperature, with marks that were set beforehand: undoped wurtzites' stiffness, 5% on 15 values (mark 10%); undoped wurtzites' piezoelectric constants, 17% on 6 values (mark 20%); undoped wurtzites' static permittivity, 8% on 5 values (mark 15%); AlScN's stiffness, 5% on 14 values (mark 10%) and 8% on 6 changes with doping (mark 50%); AlScN's piezoelectric constants e, 10% on 11 values (mark 20%) and 22% on 2 changes with doping (mark 50%); AlScN's piezoelectric constants d, 13% on 7 values (mark 30%); d33 in wurtzite alloys other than AlScN, 57% on 4 values (mark 30%), which misses; their gain in d33, 37% on 6 changes with doping (mark 50%); AlN alloys' coupling, 36% on 7 values (mark 30%) and 65% on 2 changes with doping (mark 50%), which misses; AlN alloys' sound speed, 6% on 5 values (mark 7%) and 20% on 3 changes with doping (mark 50%); AlN alloys' static permittivity, 19% on 8 values (mark 20%); wurtzites' optical permittivity, 12% on 11 values (mark 10%) and 37% on 5 changes with doping (mark 50%), which misses.", "For AlN and its alloys alone, the sizes were off by these amounts: static permittivity −35 to +15% (9 values); constants e −13 to +24% (14 values); constants d −22 to +28% (9 values); coupling −4 to +94% (7 values); stiffness −16 to +14% (19 values); optical permittivity −6 to −3% (3 values).", "Most alloys' measured values are films' or resonators', and laboratories differ by up to about half, so that error may not all be the method's. Strained films, GaN's piezoelectric constants and hosts other than AlN, GaN and ZnO weren't checked against measurements.", "Against denser k-meshes, in three alloys, the semilocal permittivities, stiffnesses and e33 moved by 0.2% at most, and the shears' e by under 2%.", "In 8 polar cells VASP, along our DFT code's patterns of shifts, differed on average by 12.6% in the ions' part of ε33, 1.2% in e33 and 0.3% in C33.", "In 12 nitride alloys, the standard deviation between two or three quasi-random arrangements was 0 to 8% in e33, 1 to 12% in d33f and 0 to 5% in ε33."], "phases": {"wurtzite": {"static_permittivity_33": {"r²SCAN+rVV10": 13.59, "r²SCAN": 13.54, "PBEsol": 14.68, "LDA": 14.56, "HSE06": 13.41}, "static_permittivity_11": {"r²SCAN+rVV10": 9.57, "r²SCAN": 9.61, "PBEsol": 10.14, "LDA": 9.95, "HSE06": 9.37}, "optical_permittivity_33": {"r²SCAN+rVV10": 5.33, "r²SCAN": 5.3, "PBEsol": 5.85, "LDA": 5.8, "HSE06": 5.05}, "optical_permittivity_11": {"r²SCAN+rVV10": 5.06, "r²SCAN": 5.04, "PBEsol": 5.5, "LDA": 5.46, "HSE06": 4.81}, "e33_C_per_m2": {"r²SCAN+rVV10": 2.63, "r²SCAN": 2.51, "PBEsol": 2.81, "LDA": 2.99, "HSE06": 2.63}, "e31_C_per_m2": {"r²SCAN+rVV10": -0.74, "r²SCAN": -0.7, "PBEsol": -0.77, "LDA": -0.82, "HSE06": -0.72}, "e15_C_per_m2": {"r²SCAN+rVV10": -0.24, "r²SCAN": -0.23, "PBEsol": -0.24, "LDA": -0.25, "HSE06": -0.23}, "d33_pm_per_V": {"r²SCAN+rVV10": 24.8, "r²SCAN": 22.4, "PBEsol": 33.7, "LDA": 37.9, "HSE06": 24.9}, "d31_pm_per_V": {"r²SCAN+rVV10": -8.9, "r²SCAN": -8.0, "PBEsol": -11.9, "LDA": -13.3, "HSE06": -8.8}, "d15_pm_per_V": {"r²SCAN+rVV10": -2.4, "r²SCAN": -2.3, "PBEsol": -2.5, "LDA": -2.5, "HSE06": -2.2}, "d33f_pm_per_V": {"r²SCAN+rVV10": 13.02, "r²SCAN": 12.18, "PBEsol": 15.87, "LDA": 16.74, "HSE06": 13.13}, "e31f_C_per_m2": {"r²SCAN+rVV10": -2.49, "r²SCAN": -2.3, "PBEsol": -2.87, "LDA": -3.19, "HSE06": -2.47}, "thickness_coupling_kt2_percent": {"r²SCAN+rVV10": 22.1, "r²SCAN": 20.3, "PBEsol": 25.6, "LDA": 28.0, "HSE06": 22.5}, "C33_GPa": {"r²SCAN+rVV10": 202, "r²SCAN": 206, "PBEsol": 177, "LDA": 179, "HSE06": 200}, "C11_GPa": {"r²SCAN+rVV10": 306, "r²SCAN": 305, "PBEsol": 290, "LDA": 304, "HSE06": 309}, "C12_GPa": {"r²SCAN+rVV10": 152, "r²SCAN": 148, "PBEsol": 150, "LDA": 160, "HSE06": 150}, "C13_GPa": {"r²SCAN+rVV10": 134, "r²SCAN": 131, "PBEsol": 133, "LDA": 142, "HSE06": 134}, "C44_GPa": {"r²SCAN+rVV10": 101, "r²SCAN": 100, "PBEsol": 95, "LDA": 100, "HSE06": 103}, "sound_speed_along_c_km_per_s": {"r²SCAN+rVV10": 8.43, "r²SCAN": 8.45, "PBEsol": 8.09, "LDA": 8.15, "HSE06": 8.43}, "gap_eV": {"r²SCAN+rVV10": 3.49, "r²SCAN": 3.53, "PBEsol": 3.04, "LDA": 2.98, "HSE06": 4.42}, "lattice_constants_A": {"r²SCAN+rVV10": [3.277, 4.996], "r²SCAN": [3.279, 5.016], "PBEsol": [3.284, 4.973], "LDA": [3.261, 4.915], "HSE06": [3.279, 4.997]}, "what_explains_them_in_r²SCAN+rVV10": {"c_over_a": 1.525, "mean_u": 0.3965, "least_and_most_buckling_of_a_column_A": [0.33, 0.62], "volume_per_cation_site_A3": 23.23, "density_g_per_cm3": 3.641, "by_element": {"Al": {"coordination": 4.0, "bond_A": 1.906, "bader_charge_e": 2.49, "born_charge_11_33_e": [2.65, 2.77], "shift_against_N_pm_per_MV_per_cm": 0.28, "shift_against_N_pm_per_percent_of_strain": 1.1}, "Sc": {"coordination": 4.0, "bond_A": 2.076, "bader_charge_e": 1.88, "born_charge_11_33_e": [3.0, 3.27], "shift_against_N_pm_per_MV_per_cm": 0.46, "shift_against_N_pm_per_percent_of_strain": 2.31}, "Zn": {"coordination": 4.0, "bond_A": 2.039, "bader_charge_e": 1.07, "born_charge_11_33_e": [1.78, 1.86], "shift_against_N_pm_per_MV_per_cm": 0.37, "shift_against_N_pm_per_percent_of_strain": 1.35}, "Hf": {"coordination": 4.1, "bond_A": 2.07, "bader_charge_e": 2.35, "born_charge_11_33_e": [3.65, 4.48], "shift_against_N_pm_per_MV_per_cm": 0.49, "shift_against_N_pm_per_percent_of_strain": 1.52}, "N": {"coordination": 3.8, "bond_A": 1.951, "bader_charge_e": -2.26, "born_charge_11_33_e": [-2.77, -2.95]}}, "largest_shear_stress_that_the_held_shape_leaves_GPa": 0.3, "effective_polar_frequency_11_33_per_cm": [607, 477], "ions'_part_of_the_permittivity_33": {"linear": 8.27, "between fields of ±1 MV/cm": 8.26}, "with_the_ions_clamped": {"e33_C_per_m2": -0.52, "C33_GPa": 359}, "ions'_part_of_e33_C_per_m2": {"linear": 3.15, "between strains of ±0.5%": 3.15}}}}, "changes": {"from": "AlN with Sc on 33.3% of the cation sites, stress-free", "the wurtzite phase's static permittivity along c": {"r²SCAN+rVV10": 0.66, "r²SCAN": 0.65, "PBEsol": 0.77, "LDA": 0.8, "HSE06": 0.63, "methods_agree_on_the_sign": "yes"}, "the wurtzite phase's e33, in C/m²": {"r²SCAN+rVV10": 0.11, "r²SCAN": 0.1, "PBEsol": 0.12, "LDA": 0.14, "HSE06": 0.1, "methods_agree_on_the_sign": "yes"}, "the wurtzite phase's d33 with its plane clamped, in pm/V": {"r²SCAN+rVV10": 0.96, "r²SCAN": 0.86, "PBEsol": 1.35, "LDA": 1.45, "HSE06": 0.96, "methods_agree_on_the_sign": "yes"}, "the wurtzite phase's thickness coupling kt², in %": {"r²SCAN+rVV10": 1.1, "r²SCAN": 1.0, "PBEsol": 1.6, "LDA": 1.6, "HSE06": 1.1, "methods_agree_on_the_sign": "yes"}, "the wurtzite phase's C33, in GPa": {"r²SCAN+rVV10": -7, "r²SCAN": -7, "PBEsol": -8, "LDA": -8, "HSE06": -8, "methods_agree_on_the_sign": "yes"}}, "r²SCAN+rVV10_structure_of_the_wurtzite_phase": {"cell_A": [[9.83, 0.0, 0.0], [0.0, 11.351, 0.0], [0.0, 0.0, 9.992]], "fractional_positions": {"Al": "0.9992 0.0091 0.0024; 0.1660 0.2441 0.0018; 0.9985 0.1603 0.2513; 0.9943 0.0056 0.5040; 0.1527 0.2534 0.5030; 0.9975 0.1631 0.7544; 0.1659 0.4125 0.7572; 0.1592 0.9267 0.2559; 0.9964 0.4989 0.5079; 0.9983 0.6735 0.7434; 0.1612 0.9208 0.7508; 0.3331 0.1693 0.2625; 0.5067 0.4085 0.2576; 0.5108 0.2488 0.5000; 0.3392 0.4964 0.0092; 0.5018 0.7473 0.9996; 0.5097 0.9201 0.2584; 0.5125 0.7512 0.5055; 0.5035 0.9129 0.7472; 0.8328 0.2444 0.0028; 0.6686 0.1610 0.2578; 0.6730 0.9967 0.5043; 0.8324 0.2402 0.5026; 0.6714 0.1576 0.7493; 0.6594 0.4985 0.0018; 0.8366 0.9220 0.2580; 0.6698 0.5058 0.5029; 0.8298 0.7514 0.5082; 0.6688 0.6741 0.7547; 0.8389 0.9216 0.7472", "Sc": "0.1604 0.4098 0.2391; 0.9968 0.4979 0.9881; 0.1614 0.7557 0.0032; 0.1576 0.7544 0.4870; 0.3336 0.9991 0.0038; 0.5016 0.2519 0.0012; 0.3365 0.9990 0.4850; 0.3295 0.1657 0.7335; 0.4992 0.4178 0.7427; 0.3401 0.6725 0.2423; 0.3313 0.4941 0.4861; 0.3324 0.6689 0.7456; 0.6703 0.9978 0.9968; 0.8301 0.4106 0.2566; 0.8351 0.7564 0.9910; 0.6721 0.6703 0.2441", "Zn": "0.9934 0.6716 0.2572", "Hf": "0.8305 0.4105 0.7349", "N": "0.9973 0.0027 0.1939; 0.1658 0.2300 0.1928; 0.9949 0.1666 0.4427; 0.1446 0.4116 0.4463; 0.0011 0.0045 0.6931; 0.1446 0.2562 0.6931; 0.9990 0.1721 0.9451; 0.1810 0.4077 0.9527; 0.9910 0.5029 0.1902; 0.1652 0.7662 0.2136; 0.9813 0.6576 0.4653; 0.1490 0.9313 0.4423; 0.0075 0.5039 0.7071; 0.1554 0.7604 0.7017; 0.0005 0.6668 0.9299; 0.1545 0.9299 0.9412; 0.3380 0.0034 0.2247; 0.5022 0.2440 0.2131; 0.3306 0.1863 0.4580; 0.5204 0.4108 0.4506; 0.3340 0.9856 0.6975; 0.5182 0.2421 0.6909; 0.3255 0.1705 0.9414; 0.4985 0.4258 0.9480; 0.3469 0.4883 0.2054; 0.5062 0.7685 0.1867; 0.3485 0.6744 0.4559; 0.5205 0.9098 0.4468; 0.3177 0.4921 0.6927; 0.5146 0.7542 0.6941; 0.3402 0.6593 0.9641; 0.5001 0.9030 0.9354; 0.6700 0.0020 0.2068; 0.8328 0.2346 0.1935; 0.6701 0.1610 0.4482; 0.8314 0.4109 0.4767; 0.6689 0.9966 0.6973; 0.8335 0.2312 0.6915; 0.6766 0.1697 0.9373; 0.8144 0.4058 0.9423; 0.6567 0.4910 0.1907; 0.8357 0.7689 0.1949; 0.6710 0.6669 0.4534; 0.8363 0.9173 0.4519; 0.6697 0.5169 0.6918; 0.8318 0.7558 0.7029; 0.6578 0.6590 0.9465; 0.8489 0.9299 0.9337"}}, "run_times": ["one phase's search with PET-MAD, and its r²SCAN+rVV10 relaxations in our DFT code, 2 runs (96 atoms): 125 to 198 s each on 8 vCPUs (AMD EPYC, Intel Xeon).", "r²SCAN+rVV10 relaxations and responses to fields and strains, for 1 phase, in our DFT code (96 atoms): 840 s on 16 vCPUs (AMD EPYC).", "the phases relaxed again in r²SCAN, in our DFT code, with steps from PET-MAD (96 atoms): 47 s on 8 vCPUs (Intel Xeon).", "r²SCAN relaxations and responses to fields and strains, for 1 phase, in our DFT code (96 atoms): 680 s on 16 vCPUs (Intel Xeon).", "the phases relaxed again in PBEsol, in our DFT code, with steps from PET-MAD (96 atoms): 83 s on 8 vCPUs (Intel Xeon).", "PBEsol relaxations and responses to fields and strains, for 1 phase, in our DFT code (96 atoms): 510 s on 16 vCPUs (Intel Xeon).", "the phases relaxed again in LDA, in our DFT code, with steps from PET-MAD (96 atoms): 68 s on 8 vCPUs (Intel Xeon).", "LDA relaxations and responses to fields and strains, for 1 phase, in our DFT code (96 atoms): 287 s on 16 vCPUs (AMD EPYC).", "HSE06 relaxations and responses to fields and strains, for 1 phase, in our DFT code (96 atoms): 9,684 s on 16 vCPUs (Intel Xeon)."]}